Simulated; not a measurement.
{"formula": "Mg2IrZn3", "space_group": "R-3m", "property": "Bader charges", "method": {"name": "r²SCAN, with Bader's analysis of the density", "program": "our DFT code", "known_error": "In our tests on over 100 crystals, our DFT code's and VASP's mean charges of an element differed by 0.01 e in the median, and by about 0.3 e at most, in perchlorates, where our DFT code's match a calculation with all the electrons."}, "notes": ["A Bader charge is not an oxidation state: in a salt it's usually smaller, and in an alloy it also counts how the atoms share the space.", "Our own script averages the atoms' charges, and gives any maximum of the density on a bond between two like atoms of a non-metal or metalloid to those atoms.", "Electrons between the atoms, as in an electride, count as an atom's unless the density has a maximum there.", "The values leave out spin–orbit coupling."], "structure": {"cell": {"a": 5.054, "c": 12.712}, "sites": [["Mg", "6c", 0, 0, 0.3669], ["Ir", "3a", 0, 0, 0], ["Zn", "9d", 0.5, 0, 0.5]], "relaxed_in": "r²SCAN", "starting_structure": "a calculated one from the Alexandria database"}, "values": {"mean_charges_e": {"Mg": 1.58, "Ir": -2.26, "Zn": -0.3}, "mean_basin_volumes_Å3": {"Mg": 6.2, "Ir": 30.1, "Zn": 17.1}}, "ground_state": {"method": "r²SCAN", "program": "our DFT code", "energy_above_hull_meV_per_atom": 0, "magnetic_order": "none"}, "run_times": {"this_property": ["Our DFT code, r²SCAN single point with Bader charges (6 atoms, 1,024 k-points): 17 s on 4 vCPUs (AMD EPYC)."]}}